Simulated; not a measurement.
{"formula": "Na4Cu(P3O9)2·4H2O", "space_group": "P-1", "property": "refractive index and optical absorption", "method": {"name": "r²SCAN by independent particles, moved to HSE06's gap, without excitons, local fields, phonons or spin–orbit coupling", "program": "dft", "known_error": "We have no test on magnets, and in our tests on 54 other crystals with direct gaps over 1.2 eV, it missed the refractive index measured below the gap by 3% on average."}, "notes": ["The onsets share the error of HSE06's gap. In our tests on nine magnetic oxides of copper, HSE06's gap was always wider than the measured one, by 1.4 eV on average.", "The remaining notes are on the crystal's structure and ground state.", "r²SCAN can choose the wrong magnetic order, or give one to a crystal that really has none."], "caution": "Some of these results are doubtful; see the notes after them.", "structure": {"cell": {"a": 7.048, "b": 7.827, "c": 8.332, "alpha": 85.3, "beta": 78.18, "gamma": 82.15}, "sites": [["Na", "2i", 0.1027, 0.321, 0.589], ["Na", "2i", 0.347, 0.4214, 0.2018], ["Cu", "1a", 0, 0, 0], ["H", "2i", 0.0406, 0.5879, 0.8351], ["H", "2i", 0.0533, 0.3944, 0.8913], ["H", "2i", 0.2445, 0.7882, 0.8086], ["H", "2i", 0.2607, 0.752, 0.9921], ["P", "2i", 0.2118, 0.0155, 0.2943], ["P", "2i", 0.3429, 0.7123, 0.4883], ["P", "2i", 0.4433, 0.2096, 0.8396], ["O", "2i", 0.0127, 0.5176, 0.1743], ["O", "2i", 0.0705, 0.935, 0.2197], ["O", "2i", 0.1646, 0.7912, 0.9213], ["O", "2i", 0.1743, 0.2001, 0.3294], ["O", "2i", 0.2255, 0.5848, 0.4453], ["O", "2i", 0.2348, 0.9059, 0.4623], ["O", "2i", 0.2365, 0.1865, 0.9052], ["O", "2i", 0.3992, 0.7002, 0.651], ["O", "2i", 0.4286, 0.977, 0.184], ["O", "2i", 0.4575, 0.2807, 0.6493], ["O", "2i", 0.4599, 0.6779, 0.0736]], "relaxed_in": "r²SCAN", "starting_structure": "a measured one from the Crystallography Open Database"}, "values": {"refractive_index_at_long_wavelengths": 1.5, "electronic_permittivity": 2.24, "refractive_index_at_589_nm": 1.5, "refractive_index_at_589_nm_by_polarisation": {"at 52° from b": 1.49, "at 41° from b": 1.5, "at 28° from c": 1.52}, "birefringence_at_long_wavelengths": 0.026, "birefringence_at_589_nm": 0.027, "abbe_number": 98, "onset_of_direct_absorption_at_1_per_μm_eV": 6.22, "onset_above_band_gap_eV": 1.42, "onset_of_direct_absorption_at_10_per_μm_eV": 7.43, "direct_absorption_at_589_nm_per_μm": 0, "efficiency_of_an_ideal_solar_cell_0.5_μm_thick_by_direct_absorption_percent": 0.0}, "ground_state": {"method": "r²SCAN", "program": "dft", "energy_above_hull_meV_per_atom": 25, "magnetic_order": "ferromagnetic", "kind_of_order_is_decided_in_this_method": false}, "notes_on_the_results": {"notes": ["Every transition is moved up by 3.14 eV, which makes the least direct gap 4.81 eV, as in HSE06. That is also its band gap, to within 0.02 eV.", "The transition across r²SCAN's least direct gap, at Γ, is forbidden or nearly so: its Kane energy 2|p|²/m is under 0.01 eV. No transition at that point up to 3.0 eV higher has a mean Kane energy of 1 eV.", "Direct absorption that is under 1 per μm, but can still matter in a thick piece, begins at the least direct gap of 4.81 eV.", "Some polarisation reaches 1 per μm at 6.20 eV, and at 9.01 eV all of them do, a spread of 2.80 eV. The first polarisation lies at 6° from c and the last at 48° from b, 57° apart. In between, the strongest absorption falls back to 0.42 per μm, at 6.54 eV.", "Up to 12 eV, the mean ε₂, smoothed by 0.1 eV, has a peak of 0.31 at 7.5 eV.", "The shift exceeds the gap that it corrects, so the strength of the absorption near the edge is uncertain. Where that absorption is strong, the index is uncertain too, even at long wavelengths. In a magnet one shift for all transitions is crude, and those within an ion's own shell, which colour many such crystals, are missing.", "The remaining notes are on the crystal's structure and ground state.", "The magnetic order is undecided, since the lowest states are too close to rank with confidence. The spins lie 7.0 Å or more apart and hardly couple, so they would be paramagnetic at all but the lowest temperatures.", "Without a U, the gap in r²SCAN of a compound with moments on an open d shell can be several times too narrow."]}, "run_times": {"this_property": ["HSE06 single point with band energies (41 atoms, 3×3×3 k-mesh, bands at 9 k-points, spin-polarised): 1.7 min on 32 vCPUs (AMD EPYC).", "r²SCAN single point with independent-particle optics, 2 runs (41 atoms, 96 k-points, spin-polarised): 1.9 min (1 k-point for the optics, 55 empty bands) and 42 min (105 empty bands, k·p interpolation between the k-points) on 16 vCPUs (AMD EPYC).", "Together these used 13 vCPU-hours."]}}